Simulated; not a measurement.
{"formula": "Rb2WBr2F4", "space_group": "I4/mmm", "property": "electric field gradients and quadrupole couplings", "method": {"name": "r²SCAN+U+rVV10 (U = 3 eV on W)", "program": "dft", "known_error": "In our tests on 74 crystals, none a known magnet or with a U, 83 quadrupole couplings lay typically 10% from the measured ones, but small ones can be far off, and in four salts with nearly degenerate d orbitals Fe's Mössbauer splittings were mostly 1.6 to 3 times too large."}, "notes": ["The gradients are for atoms at rest. Vzz is the tensor's principal value of largest size. A coupling is the size of eQVzz/h, for the isotope's tabulated quadrupole moment Q (Stone, IAEA, INDC(NDS)-0833, 2021).", "Spin–orbit coupling is left out, which can move the gradients at and beside W. In our tests it moved some heavy elements' by next to nothing, and Bi's in Bi₂Se₃ by over half.", "We haven't compared a gradient at W with measurement, so the known error doesn't cover it.", "The gradients are those of the magnetic state, whose order, uneven filling of the orbitals or slight distortion can give a site a gradient or an asymmetry that the structure's symmetry forbids. Where it makes a site's atoms differ, the largest is given. An NQR line leaves out the hyperfine field of that order, which would split it.", "The remaining notes are on the crystal's structure and ground state.", "The magnetic orders were compared without spin–orbit coupling, which is strong on W, and can change which is lowest.", "r²SCAN+U+rVV10 can choose the wrong magnetic order, or give one to a crystal that really has none."], "caution": "Some of these results are doubtful; see the notes after them.", "structure": {"cell": {"a": 6.825, "c": 8.81}, "sites": [["Rb", "4d", 0, 0.5, 0.25], ["W", "2a", 0, 0, 0], ["Br", "4e", 0, 0, 0.2927], ["F", "8h", 0.202, 0.202, 0]], "relaxed_in": "r²SCAN+U+rVV10 (U = 3 eV on W)", "starting_structure": "a calculated one from the Alexandria database"}, "values": {"sites": {"Rb": {"Vzz_1e21_V_per_m2": 4.17, "asymmetry": 0.0, "isotope": "87Rb", "quadrupole_coupling_size_MHz": 13.4, "highest_NQR_line_MHz": 6.72}, "W": {"Vzz_1e21_V_per_m2": -5.14, "asymmetry": 0.0}, "Br": {"Vzz_1e21_V_per_m2": 24.6, "asymmetry": 0.0, "Vzz_axis": "along c (towards a neighbouring W)", "isotope": "79Br", "quadrupole_coupling_size_MHz": 184, "highest_NQR_line_MHz": 91.9}, "F": {"Vzz_1e21_V_per_m2": -6.56, "asymmetry": 0.96}}}, "ground_state": {"method": "r²SCAN+U+rVV10", "program": "dft", "energy_above_hull_meV_per_atom": 14, "magnetic_order": "antiferromagnetic"}, "notes_on_the_results": {"notes": ["By Löwdin's projections, Br's p orbital along the axis of Vzz holds 1.67 electrons, and the two across it 1.92 each on average. These counts move charge from anions to cations, so they compare only between sites with like neighbours, and to about 0.03 electron. In our tests such counts followed large changes of a gradient, but not always those of about 10%.", "Where the asymmetry is near 1, Vzz's sign and axis say little.", "The remaining notes are on the crystal's structure and ground state.", "The electrons with a U may settle in several states, and this is the lowest that a search found in this cell.", "The gap in r²SCAN+U+rVV10 may be too narrow, but a U on Mo or W can also open a gap in a crystal that is really a metal."]}, "run_times": {"this_property": ["r²SCAN+U+rVV10 single point with electric field gradients (18 atoms, 96 k-points, spin-polarised): 18 s on 16 vCPUs (Intel Xeon).", "r²SCAN+U+rVV10 single point (18 atoms, 96 k-points, spin-polarised): 10 s on 16 vCPUs (AMD EPYC).", "Together these used 7.5 vCPU-minutes."]}}